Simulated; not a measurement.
{"step": "Si–O + HF → Si–F + H–O", "site": "one of the stack's own Si–O bonds", "place": "1.6 Å into the amorphous SiO₂ from interface 1, the metal face, (0001), of Al₀.₂₅Ga₀.₇₅N under SiO₂", "stack": "SiO₂ on the polar faces of Al₀.₂₅Ga₀.₇₅N", "series": ["the reactions of one bond (at Si204–O243, one of the stack's own Si–O bonds) in a stack of SiO₂ on the polar faces of Al₀.₂₅Ga₀.₇₅N, by the reagent"], "model": "The clean cell has 266 atoms and is 11.5 × 11.5 Å in the plane. It repeats 12 Å of Al₀.₂₅Ga₀.₇₅N and 13 Å of amorphous SiO₂, with no vacuum. In the plane the Al₀.₂₅Ga₀.₇₅N has r²SCAN's lattice constant of GaN (a = 3.184 Å). About a quarter of each plane's cations are Al, at random, but its band edges are an ordered alloy's. The film is one small, fully bonded network of about 2.3 g/cm³, which stands in for the glass. Interface 1 has nine Ga–O and three Al–O bonds to the film. Interface 2 has seven N–Si and four N–Ga bonds to the film, with four Ga atoms in the film beside it. Both faces' bonding was chosen by counting electrons, to fill every bond and to offset the crystal's polarisation. The cell has one threefold Al atom and three threefold O atoms. The cell began with the bonds of a model of SiO₂ on the polar faces of GaN. That is one of 48 networks that were annealed by switching bonds under a model of springs, with six H atoms on chosen sorts of site. The learned potential PET-MAD relaxed the lowest, and r²SCAN chose among eight for a low energy, a clean gap, a small field in the channel and a usual density. The cell was aged until 47 anneals and pushes with PET-MAD proposed nothing that r²SCAN put 0.01 eV lower. r²SCAN then relaxed its atoms and its period. A real interface has many local structures, and this is only one.", "method": "Plane-wave PAW DFT in our DFT code, with waves that fade out about a cutoff of 510 eV and end at 561, the one k-point (¼, ¼, ¼) and 0.01 eV of Gaussian smearing. A model of springs sketched routes for this step, with its possible partners and the sides from which they meet. PET-MAD and another learned potential followed those, and proposed 2 routes. The meta-GGA r²SCAN took a single point at each one's top, and relaxed the ends of each, with all atoms free in a fixed lattice. It ran a climbing-image nudged elastic band of five inner images on 2 of them, and the one with about the lowest top is given, with a preference for the named bonds and for low ends. The screened hybrid HSE06 then relaxed that route's ends and band again. The values in the double range-separated hybrid HISS are single points on HSE06's structures. The values in r²SCAN+rVV10 and the GGA RPBE are single points on r²SCAN's structures. The periodic images of each stage's fitted dipole are removed by this study's own model of layered dielectrics. Every functional's start, top and end were solved with a search for lower electronic states. This is one step at one site of one model, and another mechanism can be lower. The energies have no vibrations, tunnelling or temperature.", "known_errors": "Against 10 measured activation energies of H₂'s reaction with dangling bonds and of the H's loss, with zero-point terms, HSE06 was 0.35 eV off on average (16% of their size). That missed our marks, but beat predicting no change between like cases. The others' mean misses were: HISS 0.36 eV (17%), r²SCAN 0.39 eV (18%). At the Si and Ge of a channel, its barriers counted from H₂ in the gas were on average 0.33 eV too low (21%), and its energies to free an H atom 0.48 eV too high (18%). Some of the measured barriers count from H₂ dissolved in the oxide, which could move that first error by 0.1 eV (6%) either way. Those are all in Si, SiGe, SiC or SiO₂, and no other material's, passivant's or step's energy was checked. In 162 cases drawn at random, a wider search from another seed found a top over 0.1 eV lower in r²SCAN for 11, by up to 1.05 eV (65% of its barrier). In 124 cases, VASP's r²SCAN barrier on the same structures differed by 0.01 eV on average (0.9%).", "notes": ["In HSE06 and r²SCAN an atom over 5 Å away moves by over 0.4 Å between the ends, so the energies may include a change in the stack itself.", "The two paths differ in whether Ga137–O151 changes, so some of the functionals' spread may come from that."], "conventions": "The reaction energy is the end's less the start's. Each is this route's own local minimum, with the reactants or the products side by side, and their lowest form can lie well under it. Atoms keep their numbers in the clean stack, but for added ones and the site's own H, which follow those, and z runs across the layers. Each near atom is given in one periodic image, so a bond may cross the cell's edge. An IAO charge is an atom's charge in our DFT code's intrinsic atomic orbitals.", "bonds_in_HSE06": {"broken": ["Ga142–F267", "Al144–O154", "Si204–O243", "F267–H268"], "formed": ["Ga137–O151", "Ga142–O154", "Si204–F267", "O243–H268"]}, "barrier_eV": {"HSE06": 1.59, "HISS": 1.65, "r²SCAN": 1.61, "r²SCAN+rVV10": 1.6, "RPBE": 1.69}, "reverse_barrier_eV": {"HSE06": 2.81, "HISS": 2.98, "r²SCAN": 2.76, "r²SCAN+rVV10": 2.72, "RPBE": 2.71}, "reaction_energy_eV": {"HSE06": -1.22, "HISS": -1.33, "r²SCAN": -1.14, "r²SCAN+rVV10": -1.12, "RPBE": -1.02}, "eV over the neutral site alone and HF in the gas": {"start": {"HSE06": -0.47, "HISS": -0.61, "r²SCAN": -0.69, "r²SCAN+rVV10": -0.85, "RPBE": 0.05}, "top": {"HSE06": 1.12, "HISS": 1.04, "r²SCAN": 0.93, "r²SCAN+rVV10": 0.75, "RPBE": 1.75}, "end": {"HSE06": -1.69, "HISS": -1.94, "r²SCAN": -1.83, "r²SCAN+rVV10": -1.97, "RPBE": -0.96}}, "agreement_of_the_functionals": {"spread_of_the_barrier": "0.10 eV, or 6% of HSE06's barrier", "all_give_the_reaction_energy_one_sign": true}, "paths": {"HSE06": {"distance_along_it_angstrom": [0.0, 1.48, 2.67, 4.94, 6.51, 8.83, 11.15], "uncorrected_energy_eV": [0.0, 0.23, 0.24, 1.18, 1.59, -0.71, -1.22], "lengths_angstrom": {"Ga137–O151": [2.45, 2.39, 2.3, 2.22, 2.19, 2.19, 2.04], "Ga142–O154": [2.77, 2.74, 2.36, 2.25, 2.19, 2.04, 1.83], "Ga142–F267": [2.04, 2.25, 2.23, 3.97, 5.04, 5.31, 5.4], "Al144–O154": [1.78, 1.78, 1.86, 1.93, 1.98, 2.12, 3.56], "Si204–O243": [1.73, 1.74, 1.75, 1.75, 2.02, 3.38, 3.42], "Si204–F267": [4.51, 4.42, 4.18, 3.14, 2.05, 1.62, 1.62], "O243–H268": [3.09, 2.68, 1.85, 1.54, 1.46, 0.98, 0.98], "F267–H268": [1.01, 0.94, 0.95, 0.94, 0.98, 1.47, 1.54]}}, "r²SCAN": {"distance_along_it_angstrom": [0.0, 1.25, 2.61, 4.55, 6.16, 8.46, 10.79], "uncorrected_energy_eV": [0.0, 0.19, 0.28, 1.2, 1.61, -0.64, -1.14], "lengths_angstrom": {"Ga142–O154": [2.7, 2.73, 2.19, 2.21, 2.16, 2.03, 1.83], "Ga142–F267": [2.0, 2.12, 2.34, 3.92, 5.02, 5.29, 5.39], "Al144–O154": [1.79, 1.79, 1.93, 1.95, 1.99, 2.12, 3.55], "Si204–O243": [1.73, 1.75, 1.74, 1.75, 2.02, 3.38, 3.43], "Si204–F267": [4.52, 4.43, 4.06, 3.17, 2.06, 1.62, 1.62], "O243–H268": [3.11, 2.22, 1.75, 1.54, 1.46, 0.98, 0.98], "F267–H268": [1.07, 0.95, 0.96, 0.94, 0.99, 1.49, 1.57]}}}, "hydrogen's_vibrations_in_r²SCAN": {"moving_atoms_with_all_others_held": ["H268"], "harmonic_modes_per_cm": {"start": [947, 1100, 1611], "top": [800, 857, 2809], "end": [554, 1111, 3339]}, "note": "The top's unstable mode needs atoms that are held here, so it isn't among these, and the top's zero-point term keeps a mode too many.", "zero_point_energy_to_add_eV": {"barrier": {"H": 0.05, "D": 0.035}, "reverse_barrier": {"H": -0.033, "D": -0.024}, "reaction_energy": {"H": 0.083, "D": 0.059}}}, "rates": {"about": "Estimates as (kT/h) exp(−barrier/kT), with any zero-point term above, and with no entropy or tunnelling. They are for atoms that already lie as at that end, so the supply of a reactant isn't in them. A barrier under 0.15 eV has none, nor has a path with no top between its ends, or an end that is held or that lies over a dip. The isotope ratio is from the harmonic partition functions of the modes above. An error of 0.1 eV is a factor of 18 at 125 °C, and of 6 at 400 °C.", "forward at 125 °C": {"log10_per_second": {"HSE06": -7.8, "HISS": -8.6, "r²SCAN": -8.1, "r²SCAN+rVV10": -8.0, "RPBE": -9.1}, "spread_in_decades": 1.3, "rate_over_that_with_D_for_every_moving_H": 0.6}, "forward at 400 °C": {"log10_per_second": {"HSE06": 0.9, "HISS": 0.4, "r²SCAN": 0.7, "r²SCAN+rVV10": 0.8, "RPBE": 0.1}, "spread_in_decades": 0.8, "rate_over_that_with_D_for_every_moving_H": 0.8}, "reverse at 125 °C": {"log10_per_second": {"HSE06": -22.2, "HISS": -24.4, "r²SCAN": -21.6, "r²SCAN+rVV10": -21.1, "RPBE": -21.0}, "spread_in_decades": 3.4, "rate_over_that_with_D_for_every_moving_H": 1.4}, "reverse at 400 °C": {"log10_per_second": {"HSE06": -7.6, "HISS": -8.9, "r²SCAN": -7.3, "r²SCAN+rVV10": -7.0, "RPBE": -6.9}, "spread_in_decades": 2.0, "rate_over_that_with_D_for_every_moving_H": 1.2}}, "electrons_in_HSE06": {"gap of Al₀.₂₅Ga₀.₇₅N, eV": 3.72, "start": {"iao_charges": {"F267": -0.39, "H268": 0.42, "Si204": 1.77, "O243": -0.83}}, "top": {"iao_charges": {"F267": -0.41, "H268": 0.46, "Si204": 1.77, "O243": -0.81}}, "end": {"iao_charges": {"F267": -0.51, "H268": 0.42, "Si204": 1.83, "O243": -0.74}}}, "ends_in_HSE06": {"start": [{"atom": "F267", "bonds_angstrom": {"H268": 1.011, "Ga142": 2.036}, "bond_angles_degrees": [108.7]}, {"atom": "H268", "bonds_angstrom": {"F267": 1.011}}, {"atom": "Si204", "bonds_angstrom": {"O261": 1.593, "O241": 1.605, "O265": 1.619, "O243": 1.734}, "bond_angles_degrees": [102.3, 104.2, 106.9, 113.3, 114.7, 115.3]}, {"atom": "O243", "bonds_angstrom": {"Si185": 1.722, "Si204": 1.734, "Ga150": 2.164}, "bond_angles_degrees": [102.0, 105.9, 133.8]}], "end": [{"atom": "F267", "bonds_angstrom": {"Si204": 1.618}}, {"atom": "H268", "bonds_angstrom": {"O243": 0.979}}, {"atom": "Si204", "bonds_angstrom": {"O241": 1.594, "O261": 1.594, "O265": 1.607, "F267": 1.618}, "bond_angles_degrees": [104.6, 105.9, 107.0, 108.9, 114.0, 115.5]}, {"atom": "O243", "bonds_angstrom": {"H268": 0.979, "Si185": 1.712, "Ga150": 1.973}, "bond_angles_degrees": [114.8, 115.4, 118.3]}]}, "near_atoms_in_HSE06_angstrom": {"start": {"H268": [1.6, -1.33, -1.1], "F267": [2.31, -0.61, -1.06], "O243": [-0.53, 0.9, -0.85], "Si204": [-2.08, 0.24, -0.48], "Si185": [0.21, 2.43, -0.56], "O235": [1.35, -0.51, 2.23], "H155": [0.81, -2.27, -1.29], "O241": [-2.02, -1.26, -1.06], "O228": [0.55, 2.77, 0.98], "O265": [-2.52, 0.35, 1.08], "Ga150": [-0.28, 0.68, -2.98], "Si207": [-0.09, -0.78, 2.95], "O153": [1.63, 2.37, -1.32], "O254": [-0.92, -1.92, 2.12], "O211": [-0.99, 0.54, 3.28], "O261": [-3.17, 1.15, -1.2], "N135": [1.06, -0.61, -3.51], "Ga149": [0.62, -2.43, -2.87], "O260": [0.48, -3.6, 0.69], "O238": [-0.81, 3.46, -1.24], "O223": [3.85, -0.6, 1.39], "Ga147": [-2.46, -1.62, -2.81], "Ga142": [2.85, -0.13, -2.97], "N129": [0.18, 2.42, -3.62], "Ga139": [-3.34, 1.42, -2.96], "Al136": [1.91, 2.87, -2.96], "Si181": [-4.06, 0.73, 1.49], "O154": [4.97, -0.51, -1.23], "Si178": [5.06, -0.96, 0.34], "O151": [-4.92, 3.34, -1.4], "Al144": [-5.69, -0.84, -2.77], "Ga137": [5.12, 2.25, -3.06]}, "top, those over 0.1 Å from the start": {"H268": [0.0, 0.0, 0.0], "F267": [-0.54, -0.55, 0.6], "O243": [-0.43, 1.0, -0.97], "Si204": [-2.18, 0.19, -0.37], "Si185": [0.28, 2.53, -0.62], "O235": [1.28, -0.67, 2.26], "O241": [-2.25, -1.23, -1.08], "O265": [-2.83, 0.28, 1.12], "Si207": [-0.17, -0.92, 2.96], "O153": [1.73, 2.47, -1.32], "O254": [-1.07, -2.12, 2.33], "O211": [-1.04, 0.43, 3.21], "O261": [-3.02, 1.32, -1.14], "N135": [1.19, -0.56, -3.42], "Ga149": [0.69, -2.4, -2.76], "O238": [-0.74, 3.57, -1.28], "O223": [3.68, -0.68, 1.36], "Ga142": [3.02, -0.1, -2.95], "Si181": [-4.35, 0.76, 1.41], "O154": [4.49, -0.51, -1.37], "Si178": [4.81, -0.92, 0.23], "O151": [-5.01, 3.27, -1.45], "Ga137": [5.22, 2.32, -2.97]}, "end, those over 0.1 Å from the start": {"H268": [-0.04, 0.42, -0.41], "F267": [-1.22, -0.01, 0.49], "O243": [0.41, 0.99, -1.07], "Si204": [-2.68, -0.2, -0.19], "Si185": [0.6, 2.62, -0.61], "O235": [1.01, -0.61, 2.21], "O241": [-2.59, -1.54, -1.06], "O228": [0.69, 2.77, 0.99], "O265": [-3.7, -0.25, 1.05], "Ga150": [0.01, 0.69, -2.98], "Si207": [-0.45, -0.87, 2.87], "O153": [2.0, 2.99, -1.27], "O254": [-1.25, -2.07, 2.12], "O211": [-1.36, 0.45, 3.07], "O261": [-2.97, 1.11, -1.05], "N135": [1.32, -0.61, -3.49], "Ga149": [0.81, -2.4, -2.75], "O260": [0.32, -3.66, 0.73], "O238": [-0.66, 3.39, -1.24], "O223": [3.47, -0.87, 1.61], "Ga147": [-2.28, -1.66, -2.85], "Ga142": [3.07, -0.13, -2.78], "N129": [0.42, 2.46, -3.59], "Ga139": [-3.1, 1.4, -2.82], "Al136": [2.16, 2.98, -2.98], "Si181": [-4.99, 0.68, 1.31], "O154": [3.33, -0.71, -1.07], "Si178": [4.25, -0.94, 0.21], "O151": [-5.04, 3.18, -1.45], "Al144": [-5.35, -0.89, -3.26], "Ga137": [5.32, 2.3, -2.92]}}, "other_routes_in_r²SCAN": ["Its top lies 0.00 eV over the given one's, and in it O223–H268 also breaks and F267–H268 doesn't change as named."], "run_times": ["r²SCAN relaxation in our DFT code (266 atoms): 43 s on 16 vCPUs (AMD EPYC).", "r²SCAN single point with a search for lower states in our DFT code, 4 runs (266 to 268 atoms): 146 to 300 s each on 16 vCPUs (AMD EPYC, Intel Xeon).", "sketches of the reaction's routes from a model of springs: 5 s on 2 vCPUs (AMD EPYC).", "searches for saddles and their ends with a learned potential, and not DFT (268 atoms): 37 s on one shared H100.", "r²SCAN single point in our DFT code, 2 runs (268 atoms): 62 to 73 s each on 16 vCPUs (AMD EPYC, Intel Xeon).", "r²SCAN relaxation of a reaction's end in our DFT code, 4 runs (268 atoms): 147 to 160 s each on 16 vCPUs (AMD EPYC, Intel Xeon 6975P-C).", "search of the reaction's routes with the learned potential PET-MAD (268 atoms): 973 s on 16 vCPUs (AMD EPYC).", "r²SCAN elastic band in our DFT code, 2 runs (268 atoms): 1,908 to 2,252 s each on 16 vCPUs (Intel Xeon, Intel Xeon 6975P-C).", "HSE06 relaxation in our DFT code (266 atoms): 25 s on one H100.", "HSE06 single point with a search for lower states in our DFT code (266 atoms): 35 s on one H200.", "HSE06 relaxation of a reaction's end in our DFT code, 2 runs (268 atoms): 390 to 632 s each on 16 vCPUs (Intel Xeon, Intel Xeon 6975P-C).", "HSE06 elastic band in our DFT code (268 atoms): 3,921 s on 32 vCPUs (Intel Xeon).", "HSE06 single point with a search for lower states in our DFT code, 3 runs (268 atoms): 594 to 923 s each on 32 vCPUs (AMD EPYC, Intel Xeon).", "HISS single point with a search for lower states in our DFT code, 3 runs (268 atoms): 672 to 1,430 s each on 32 vCPUs (AMD EPYC, Intel Xeon).", "HISS single point with a search for lower states in our DFT code (266 atoms): 73 s on one H100.", "RPBE single point with a search for lower states in our DFT code, 4 runs (266 to 268 atoms): 107 to 143 s each on 16 vCPUs (AMD EPYC).", "r²SCAN+rVV10 single point with a search for lower states in our DFT code, 4 runs (266 to 268 atoms): 131 to 471 s each on 16 vCPUs (AMD EPYC, Intel Xeon).", "r²SCAN displacements of hydrogen in our DFT code, 3 runs (268 atoms): 203 to 249 s each on 16 vCPUs (AMD EPYC, Intel Xeon)."]}